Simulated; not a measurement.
{"formula": "Sr3MnSi2O8", "space_group": "P-3m1", "property": "phonon spectrum", "method": {"name": "harmonic phonons by finite displacements in r²SCAN+U", "program": "Our DFT code for the forces and phonopy 4.13 for the interpolation, with our own scripts for the force constants and sums", "known_error": "In our tests of r²SCAN, 11 of 136 crystals with a measured structure had an imaginary mode, and in 7 crystals whose lowest mode was at 20i to 73i cm⁻¹, VASP's lay within 9 cm⁻¹ of it."}, "notes": ["The force constants are from frozen waves at 6 distinct wavevectors, on a superlattice that is at least 11 Å across.", "Its magnetic state has less symmetry than its space group, as has any distortion that comes with it, which can split modes, and where it makes two kinds of one named point, the softer is listed.", "The LO–TO splitting is from Born charges and ε∞ found by perturbation theory in our DFT code with PBEsol+U, on the crystal as relaxed in PBEsol+U, with a U of 3.9 eV on Mn, so the longitudinal modes and the highest frequency are less sure than the rest.", "The optical frequencies at Γ are without the shift of the longitudinal modes.", "The zone's boundary is listed only where a wave doubles the cell.", "The dispersion's lines are in the reciprocal axes of the conventional cell, and run from Γ up to the wave that doubles the primitive cell. A point with * is interpolated, which is least sure for the lowest branches, and can make a real mode imaginary. At ζ = 0 the longitudinal modes have their shift for that direction. The moments make some equivalent directions unlike. Each line is only one of those, and its indices don't say which.", "A negative frequency is an imaginary one.", "The remaining notes are on the crystal's structure and ground state.", "In our tests on oxides of divalent Mn or Ni, the gap in r²SCAN with a U was mostly too narrow, by up to 1.8 eV.", "r²SCAN+U can choose the wrong magnetic order, or give one to a crystal that really has none."], "caution": "Some of these results are doubtful; see the notes after them.", "structure": {"cell": {"a": 5.519, "c": 6.988}, "sites": [["Sr", "1a", 0, 0, 0], ["Sr", "2d", "1/3", "2/3", 0.3425], ["Mn", "1b", 0, 0, 0.5], ["Si", "2d", "1/3", "2/3", 0.7852], ["O", "2d", "1/3", "2/3", 0.0131], ["O", "6i", 0.1754, 0.8246, 0.6928]], "relaxed_in": "r²SCAN+U (U = 1.7 eV on Mn)", "starting_structure": "a calculated one from the Alexandria database"}, "values": {"has_imaginary_modes": true, "most_imaginary_frequency_cm-1": -78, "most_imaginary_at": "A", "highest_frequency_cm-1": 1118, "optical_frequencies_at_gamma_cm-1": [-58, -58, 58, 80, 80, 117, 120, 120, 123, 123, 131, 137, 137, 148, 191, 191, 194, 218, 219, 281, 289, 350, 350, 359, 360, 491, 491, 500, 500, 507, 550, 860, 861, 875, 875, 875, 896, 1033, 1033], "highest_longitudinal_frequency_at_gamma_cm-1": 1112, "frequencies_at_zone_boundary_cm-1": {"A": [-78, -77, 57, 67, 67, 93, 93, 107, 107, 118, 131, 131, 134, 134, 138, 160, 162, 177, 177, 190, 233, 234, 319, 333, 342, 342, 363, 363, 487, 487, 503, 503, 513, 545, 860, 860, 876, 876, 890, 893, 1035, 1118], "L": [-41, 63, 87, 97, 102, 106, 107, 112, 118, 133, 137, 146, 154, 171, 184, 196, 210, 216, 217, 222, 227, 236, 246, 272, 335, 346, 369, 394, 490, 491, 498, 499, 525, 531, 860, 867, 869, 875, 900, 958, 1039, 1040], "M": [14, 39, 43, 89, 94, 105, 106, 113, 121, 128, 131, 133, 141, 142, 187, 197, 212, 217, 219, 231, 232, 236, 254, 269, 323, 354, 358, 387, 479, 509, 517, 518, 525, 531, 860, 863, 871, 875, 896, 981, 1023, 1023]}, "dispersion_cm-1": {"(ζ, 0, 0)": {"ζ = 0": [-58, -19, 0, 0, 0, 58, 79, 80, 117, 120, 120, 123, 131, 132, 137, 148, 183, 191, 191, 194, 219, 281, 289, 298, 350, 357, 359, 360, 491, 500, 500, 507, 510, 550, 861, 861, 875, 875, 896, 957, 1033, 1033], "ζ = 1/4*": [-44, 44, 54, 68, 74, 81, 110, 110, 118, 120, 126, 132, 134, 142, 160, 172, 182, 188, 194, 215, 228, 259, 268, 295, 337, 356, 360, 374, 483, 507, 509, 511, 518, 542, 860, 861, 876, 882, 886, 970, 1028, 1028], "ζ = 1/2": [14, 39, 43, 89, 94, 105, 106, 113, 121, 128, 131, 133, 141, 142, 187, 197, 212, 217, 219, 231, 232, 236, 254, 269, 323, 354, 358, 387, 479, 509, 517, 518, 525, 531, 860, 863, 871, 875, 896, 981, 1023, 1023]}, "(ζ, ζ, 0)": {"ζ = 0": [-58, -19, 0, 0, 0, 58, 79, 80, 117, 120, 120, 123, 131, 132, 137, 148, 183, 191, 191, 194, 219, 281, 289, 298, 350, 357, 359, 360, 491, 500, 500, 507, 510, 550, 861, 861, 875, 875, 896, 957, 1033, 1033], "ζ = 1/3*": [25, 25, 50, 97, 98, 98, 115, 117, 117, 135, 137, 137, 178, 185, 193, 193, 208, 208, 218, 218, 220, 228, 255, 255, 330, 355, 355, 386, 486, 514, 514, 515, 527, 527, 866, 866, 874, 874, 892, 979, 1021, 1021], "ζ = 1/2": [14, 39, 43, 89, 94, 105, 106, 113, 121, 128, 131, 133, 141, 142, 187, 197, 212, 217, 219, 231, 232, 236, 254, 269, 323, 354, 358, 387, 479, 509, 517, 518, 525, 531, 860, 863, 871, 875, 896, 981, 1023, 1023]}, "(0, 0, ζ)": {"ζ = 0": [-58, -58, 0, 0, 0, 58, 79, 80, 117, 120, 120, 123, 123, 137, 137, 143, 148, 191, 191, 215, 218, 219, 289, 350, 350, 359, 360, 376, 491, 491, 500, 500, 525, 550, 861, 861, 875, 875, 881, 896, 1033, 1112], "ζ = 1/4*": [-70, -70, 40, 40, 58, 84, 93, 93, 111, 111, 117, 127, 127, 136, 136, 151, 162, 183, 183, 202, 227, 227, 298, 345, 346, 362, 362, 362, 489, 489, 502, 502, 519, 547, 860, 860, 876, 876, 885, 896, 1034, 1115], "ζ = 1/2": [-78, -77, 57, 67, 67, 93, 93, 107, 107, 118, 131, 131, 134, 134, 138, 160, 162, 177, 177, 190, 233, 234, 319, 333, 342, 342, 363, 363, 487, 487, 503, 503, 513, 545, 860, 860, 876, 876, 890, 893, 1035, 1118]}}, "density_of_states": {"bin_width_cm-1": 100, "percent_of_modes": [10, 30, 15, 10, 4, 10, 0, 0, 12, 2, 5, 0], "percent_imaginary": 2.4}, "mean_frequency_cm-1": null, "zero_point_energy_meV_per_atom": null, "vibrational_entropy_J_per_K_mol_atoms": null, "isochoric_heat_capacity_J_per_K_mol_atoms": null}, "ground_state": {"method": "r²SCAN+U", "program": "our DFT code", "energy_above_hull_meV_per_atom": 15, "magnetic_order": "antiferromagnetic"}, "notes_on_the_results": {"notes": ["There are imaginary modes at 4 of the 6 wavevectors that were calculated. The lowest calculated mode is 78i cm⁻¹ at A. It has 58% of its kinetic energy on O and 42% on Sr, and moves the atoms mostly perpendicular to c. O moves furthest. So the crystal would distort at 0 K, unless zero-point motion prevents it. Heat can make such a structure stable, which harmonic phonons can't show.", "The sums over the modes don't count as values, since they need every mode to be real. With every imaginary mode, which is 2.4% of all, taken as a real one of the same size, the sums over the zone give a mean frequency of 370 cm⁻¹, a zero-point energy of 68.8 meV per atom, and at 298 K an entropy of 23.6 and a heat capacity of 18.7 J/(K·mol of atoms). The lowest gap in the spectrum runs from 394 to 479 cm⁻¹.", "The forces are those of its calculated antiferromagnetic order at 0 K."]}, "run_times": {"this_property": ["Our DFT code, r²SCAN+U single point, 117 runs (spin-polarised): from 12 s (28 atoms, 32 k-points) to 40 s (56 atoms, 16 k-points) on 16 vCPUs (AMD EPYC), summing to 44 min.", "Our DFT code, PBEsol+U single point (28 atoms, 24 k-points, spin-polarised): 17 s on 4 vCPUs (AMD EPYC).", "Our DFT code, PBEsol+U single point (28 atoms, 120 k-points, spin-polarised): 14 s on 16 vCPUs (AMD EPYC).", "Our DFT code, PBEsol+U relaxation (28 atoms, 24 k-points, spin-polarised, 6 steps): 11 s on 16 vCPUs (AMD EPYC).", "Our DFT code, PBEsol+U single point with band energies, 2 runs (28 atoms, 120 k-points, spin-polarised): 22 s (bands at 21 k-points) and 40 s (bands at 75 k-points) on 16 vCPUs (AMD EPYC).", "Our DFT code, PBEsol+U DFPT permittivity and Born charges with their ground state (28 atoms, 24 k-points, further k-points of its own for the field's response, spin-polarised): 42 s on 16 vCPUs (AMD EPYC).", "phonopy, phonon spectrum and thermal properties from given force constants (14 atoms): 6 s on 4 vCPUs (AMD EPYC).", "phonopy, phonon density of states from given force constants (14 atoms): 4 s on 4 vCPUs (AMD EPYC).", "phonopy, phonon dispersion from given force constants (14 atoms): 1 s on 4 vCPUs (AMD EPYC).", "Together these used 12 vCPU-hours."]}}